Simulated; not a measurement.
{"title": "A matched pair for the selective deposition of Ru: Ru(EtCp)₂, with triazole as the inhibitor, on Ru(0001) and on SiOCH", "precursor": "Ru(EtCp)₂ [bis(ethylcyclopentadienyl)ruthenium]", "inhibitor": "triazole [1,2,4-triazole]", "series": ["Selective deposition: Ru(EtCp)₂ [bis(ethylcyclopentadienyl)ruthenium], after each inhibitor, on two surfaces. The first is bare Ru(0001), and the second is methylated amorphous SiO₂ (a model of SiOCH), with 2.8 Si–CH₃ and 1.4 OH per nm²"], "method": "Plane-wave PAW DFT, on periodic slabs. Learned potentials quenched any glass and proposed the poses and paths, and r²SCAN+rVV10 refined the lowest, so it gives the structures, bond lengths and charges. The other functionals' energies are single points on those structures, with hybrids only where the slab has a gap. A lower pose or path may exist, and only a few sorts of first reaction were searched. On a layer those were up to three sorts at what is left of the surface, and one attack on the inhibitor.", "known_errors": "Such calculations failed our test of whether they predict a measured selectivity. A kinetic rule, which we fixed beforehand, turned their energies into a call of growth on one surface, on the other, or with no selectivity. It was right for 22 of 50 published cases (44%), where always saying “no selectivity” is right for 25. Of the 25 selective cases it got 6 and had 3 backwards, and it called 9 of the other 25 selective. Where all the functionals agreed it was right for 19 of 38. On 24 further cases it got 11, as does that same guess. This tests the slabs, the energies and that rule together, and says nothing of any one energy's accuracy. The simpler comparisons of rates that are given here weren't tested themselves, and neither they nor the methods' agreement should be read as a forecast of whether or where a film grows. Each surface is one small, ideal patch, which is taken to stay as it is. A rate is that of the most reactive site that was found, however scarce, so a face with few such sites can seem as reactive as one with many. Steps, grain boundaries, dirt, later reactions, the precursor's decomposition in the gas and the growth of nuclei are left out, so a ratio of first steps' rates isn't a film's selectivity. This method's transition states missed our check against measurements: r²SCAN+rVV10 put 18 of 19, mostly of small molecules on silicon and metals, lower against the gas than experiments do, and was off by 0.38 eV on average (76% of their mean size, or 3.7 decades in a rate at 250 °C), and rev-vdW-DF2 by 0.30 eV (59%). A second check judged r²SCAN+rVV10's mean errors by pass marks that we fixed beforehand. Its measurements are mostly of small molecules, and its desorptions mostly of weakly bound ones, near 200 K. The 55 free-energy barriers to desorption from metals were 22% off, mostly too high, which passes, but is no better than guessing one value for all (rev-vdW-DF2 was 30% off, mostly too low, and misses). Without Au and Ag r²SCAN+rVV10's error is 32%, which would miss. The 31 on bare oxides and graphite were 18% off, which passes (rev-vdW-DF2 was 29% off, and misses). The 20 prefactors of desorption were 1.5 decades off, mostly too high, which only just passes, but is no better than guessing one value for all. The 16 free-energy barriers to a first reaction on metals were 26% off, mostly too low, which misses (rev-vdW-DF2 was 26% off, mostly too low, and misses). The 14 free-energy barriers to a layer's decomposition on metals were 51% off, mostly too high, which misses, and is no better than guessing one value for all (rev-vdW-DF2 was 50% off, and misses). The worst was four times too high, in a perfect layer that left its fragments no free site, and 3 more layers gave no value. The 10 chances that a precursor reacts at a collision were 4.2 decades off, too high in 8, which misses, and is no better than guessing one value for all (rev-vdW-DF2 was 4.0 decades off, too high in 8, and misses). About half of those references are our estimates from the dose that saturates a face, whereas the calculation is for its best site. The 12 chances that H₂ or CH₄ reacts at a collision with a metal were 1.6 decades off, too high in 12, which passes (rev-vdW-DF2 was 1.0 decades off, too high in 10, and passes). The 43 full layers' densities were 27% off, which misses. On metals the outcome was right for 42 of 43 molecules that react on heating, and 18 of 27 that leave whole, which misses. Another 5 of its slowest cases hadn't ended. No rate was checked for a precursor of Mo, Ru or Hf, on a native oxide, or for any precursor on a layer. The SiOCH slab may not be in its lowest form. ", "definitions": "Energies are electronic ones, in eV, with no zero-point term. A binding energy, a top and a reaction energy count from the surface and the molecule apart, and are negative where they lie lower. A reaction's top is its highest saddle, or what stands in for one, and its products may lie higher still. Its barrier is that top above the whole molecule's bound state, as it's given. No barrier was searched between that state and the gas or a path's start, so the desorption barrier is taken as the binding's size. A reaction's values are those of the site where its path was followed, and its product may lie lower at another. A table of the fastest reaction's rates takes each method's own fastest at each temperature. But on a layer each reaction's way in from the gas was followed too, and gives the top where it's the harder step. A star marks what is bound to the surface, and ·H a molecule or ligand that has taken up a hydrogen.", "rates": {"about": "Rates are by transition-state theory, from each named method's energies on r²SCAN+rVV10's structures, with a value for each temperature. The spread is the range of the methods' logarithms. rev-vdW-DF2 and optB88-vdW are close kin, so their agreement shows little. Gases are ideal, with their translation, rigid rotation, symmetry number and spin. Calculated vibrations are r²SCAN+rVV10's harmonic ones, of the whole molecule and of the surface's light atoms that it engages. A small imaginary one counts as real, and any under 50 cm⁻¹ is raised to that. Estimated vibrations come from a rule of ours, which turns a gas's rigid motions into soft vibrations and is fitted to calculated ones, so their prefactors are only typical ones. On 919 calculated states, most of them outside that fit, it misses the free energy's thermal part by 12% on average (about 13-fold in a rate at 280 °C), and by far more with bulky ligands, so it's shifted to match a like calculated state where there is one. For a bulky precursor that is bonded or reacting on an insulator's layer, that shift instead comes from fits of ours to how tightly its structure is held, made on about 4,000 calculated states. With each face left out in turn, they miss those states' thermal part by 5% on average (about threefold in a rate at 250 °C). They're less sure in the most crowded states, and at a top that is no saddle. On a conductor's layer the same fits are used, and are less sure, since they were made on insulators. They're corrected there by half of their mean miss on the clean face, for that precursor or else for others. Every site is taken to cover 0.2 nm², to match the calculated one, to ignore its neighbours and to trap each molecule that strikes it while it's empty. Desorption follows from that by detailed balance. “At once” marks a constant over kT/h, about 10¹³ s⁻¹, where this theory fails and no spread is given. A reaction's rate is how fast an unreacted site is converted for good, if that were its only reaction. A product can fall back until its by-product leaves, or until a further step uses it up, which is assumed to take a second. Only the time that a site spends unreacted is counted, so a rate can exceed that step's. An H atom that splits off an arriving molecule on a metal is assumed not to return. The rate includes the wait for a molecule, so it can't exceed the collisions, and methods that all reach that limit may still differ on the barrier. Tunnelling, other conformers and a weakly bound molecule's free gliding are left out, so the spread isn't the whole error. These are single steps on an ideal face, and not rates of growth.", "celsius": [150, 250, 350], "pressures_Pa": {"precursor": 10, "inhibitor": 100}}, "surfaces": {"Ru(0001)": {"is": "bare Ru(0001)", "work_function_eV": {"r²SCAN+rVV10": 5.15}}, "SiOCH": {"is": "methylated amorphous SiO₂ (a model of SiOCH), with 2.8 Si–CH₃ and 1.4 OH per nm²", "note": "This is one patch of 1.5 nm² of one glass, whose sites differ from each other and from other patches'. It has strained small rings, and hollows about 5 Å deep. Its methyls are all on top, where a real low-k film also has them inside, and often pores.", "slab's_band_edges_from_the_vacuum_eV": {"r²SCAN+rVV10": {"highest_filled": -7.73, "lowest_empty": -1.43}, "HSE06-D3(BJ)": {"highest_filled": -8.57, "lowest_empty": -1.24}}}}, "precursor_on_the_clean_surfaces": {"Ru(0001)": {"cell": "1.01 nm², 64 atoms before the gas, 3×3 k-points and 510 eV", "doubts": ["Some of these results are doubtful; see the notes after them."], "whole_molecule": {"held_by": "3 bonds between its Ru and the face's Ru and 5 bonds between its C and the face's Ru", "shortest_distances_Å": {"its Ru to the face's Ru": 2.56, "its C to the face's Ru": 2.14}, "its_most_stretched_bond": "Ru–C, by 114%", "bader_charge_of_the_bound_molecule_e": -0.38, "binding_energy_eV": {"r²SCAN+rVV10": -3.15, "rev-vdW-DF2": -2.7, "optB88-vdW": -2.62, "spread": "0.53 eV (17%)"}, "vibrations": "calculated", "desorption": {"log10_prefactor_per_second_at_250_C": 18.1, "log10_rate_constant_per_second": {"r²SCAN+rVV10": [-20.3, -13.0, -8.0], "rev-vdW-DF2": [-15.0, -8.6, -4.3], "optB88-vdW": [-14.0, -7.9, -3.7], "spread": [6.3, 5.1, 4.3]}}}, "fastest_reaction_by_r²SCAN+rVV10_at_250_C": {"equation": "Ru(EtCp)₂ → C₁₄H₁₇Ru* + H*, by C–H scission", "doubts": ["Its top is the highest structure on the lowest way through all that DFT's search calculated, and may be no true saddle.", "Some of these results are doubtful; see the notes after them."], "sort": "scission of one of its C–H bonds", "lengths_at_its_top_Å": {"C–H, parting": 1.44}, "bader_charge_of_the_gas's_atoms_at_its_end_e": -0.59, "barrier_eV": {"r²SCAN+rVV10": 0.21, "rev-vdW-DF2": 0.18, "optB88-vdW": 0.22, "spread": "0.04 eV (19%)"}, "reaction_energy_eV": {"r²SCAN+rVV10": -3.94, "rev-vdW-DF2": -3.44, "optB88-vdW": -3.31, "spread": "0.63 eV (16%)"}, "vibrations": "calculated", "log10_prefactor_per_second_at_250_C": 13.0, "notes_on_the_results": {"doubts": ["An approximate top stands in for its transition state, so its rate is rough.", "On its path the molecule comes near its periodic image, so the values include that contact."]}}, "log10_rate_of_the_fastest_reaction_per_site_per_second": {"r²SCAN+rVV10": [4.2, 4.1, 4.1], "rev-vdW-DF2": [4.2, 4.1, 4.1], "optB88-vdW": [4.2, 4.1, 4.1], "spread": [0.0, 0.0, 0.0]}, "other_reactions": [{"equation": "Ru(EtCp)₂ → Ru(EtCp)* + EtCp*", "no_result": "DFT followed it, but its top, its product or its rate was unsound, so its values are left out. As calculated it wasn't clearly faster than those that are given, though it might be."}], "notes_on_the_results": {"doubts": ["The bound molecule comes within 2.3 Å of its periodic image, so its energy includes that contact.", "The bound molecule has a bond far longer than in the gas (Ru–C, by 114%), so it's only loosely called whole. Its binding, and the barriers that count from it, are those of a molecule that has already opened or partly come apart."]}}, "SiOCH": {"cell": "1.45 nm², 109 atoms before the gas, 1×1 k-points and 540 eV", "whole_molecule": {"held_by": "no bond or hydrogen bond, going by distances", "shortest_distances_Å": {"its C to the face's H": 2.1}, "bader_charge_of_the_bound_molecule_e": 0.03, "binding_energy_eV": {"r²SCAN+rVV10": -0.84, "rev-vdW-DF2": -0.77, "optB88-vdW": -1.1, "HSE06-D3(BJ)": -0.97, "ωB97M-V": -0.9, "spread": "0.33 eV (39%)"}, "vibrations": "calculated", "desorption": {"log10_prefactor_per_second_at_250_C": 17.3, "log10_rate_constant_per_second": {"r²SCAN+rVV10": [8.6, 10.3, 11.4], "rev-vdW-DF2": [9.3, 10.9, 11.9], "optB88-vdW": [5.5, 7.8, 9.3], "HSE06-D3(BJ)": [7.0, 9.0, 10.3], "ωB97M-V": [7.8, 9.6, 10.8], "spread": [3.8, 3.1, 2.6]}}}, "fastest_reaction_by_r²SCAN+rVV10_at_250_C": {"equation": "O–H* + Ru(EtCp)₂ → O–Ru(EtCp)* + EtCpH", "doubts": ["Some of these results are doubtful; see the notes after them."], "sort": "exchange of its EtCp with the face's O–H", "lengths_at_its_top_Å": {"O–H, parting": 1.24, "H–C, forming": 1.35, "Ru–O, forming": 2.17}, "barrier_eV": {"r²SCAN+rVV10": 2.02, "rev-vdW-DF2": 1.98, "optB88-vdW": 1.91, "HSE06-D3(BJ)": 2.21, "ωB97M-V": 2.35, "spread": "0.44 eV (22%)"}, "reaction_energy_with_the_by_product_in_the_gas_eV": {"r²SCAN+rVV10": 1.98, "rev-vdW-DF2": 1.89, "optB88-vdW": 1.57, "HSE06-D3(BJ)": 1.96, "ωB97M-V": 2.02, "spread": "0.45 eV (23%)"}, "desorption_barrier_of_the_by_product_eV": {"r²SCAN+rVV10": 1.73, "rev-vdW-DF2": 1.62, "optB88-vdW": 1.71, "HSE06-D3(BJ)": 1.57, "ωB97M-V": 1.57, "spread": "0.16 eV (9%)"}, "vibrations": "calculated", "log10_prefactor_per_second_at_250_C": 12.2, "notes_on_the_results": {"doubts": ["A stretch of its way has no located saddle, and a higher one may lie there."]}}, "log10_rate_of_the_fastest_reaction_per_site_per_second": {"r²SCAN+rVV10": [-18.6, -14.5, -11.5], "rev-vdW-DF2": [-17.8, -13.6, -10.9], "optB88-vdW": [-13.9, -10.6, -8.3], "HSE06-D3(BJ)": [-18.7, -14.3, -11.4], "ωB97M-V": [-19.5, -15.1, -12.5], "spread": [5.6, 4.5, 4.2]}}}, "inhibitor_on_the_clean_surfaces": {"Ru(0001)": {"cell": "1.01 nm², 64 atoms before the gas, 3×3 k-points and 510 eV", "whole_molecule": {"held_by": "3 bonds between its N and the face's Ru and 2 bonds between its C and the face's Ru", "shortest_distances_Å": {"its N to the face's Ru": 2.12, "its C to the face's Ru": 2.28}, "its_most_stretched_bond": "N–N, by 8%", "bader_charge_of_the_bound_molecule_e": -0.53, "binding_energy_eV": {"r²SCAN+rVV10": -1.63, "rev-vdW-DF2": -1.29, "optB88-vdW": -1.17, "spread": "0.46 eV (28%)"}, "vibrations": "calculated", "desorption": {"log10_prefactor_per_second_at_250_C": 18.2, "log10_rate_constant_per_second": {"r²SCAN+rVV10": [-0.9, 2.8, 5.2], "rev-vdW-DF2": [3.0, 6.0, 7.9], "optB88-vdW": [4.6, 7.2, 8.9], "spread": [5.5, 4.4, 3.7]}}}, "fastest_reaction_by_r²SCAN+rVV10_at_250_C": {"equation": "triazole → C₂H₂N₃* + H*, by C–H scission", "doubts": ["Some of these results are doubtful; see the notes after them."], "sort": "scission of one of its C–H bonds", "lengths_at_its_top_Å": {"C–H, parting": 1.13}, "bader_charge_of_the_gas's_atoms_at_its_end_e": -0.71, "barrier_eV": {"r²SCAN+rVV10": 0.38, "rev-vdW-DF2": 0.25, "optB88-vdW": 0.15, "spread": "0.23 eV (61%)"}, "top_eV": {"r²SCAN+rVV10": -1.24, "rev-vdW-DF2": -1.04, "optB88-vdW": -1.02, "spread": "0.22 eV (18%)"}, "vibrations": "calculated", "log10_prefactor_per_second_at_250_C": 13.7, "notes_on_the_results": {"doubts": ["Its reaction energy is that of a lower form of the product, to which no way was calculated."]}}, "log10_rate_of_the_fastest_reaction_per_site_per_second": {"r²SCAN+rVV10": [5.5, 5.4, 5.4], "rev-vdW-DF2": [5.5, 5.4, 5.4], "optB88-vdW": [5.5, 5.4, 5.4], "spread": [0.0, 0.0, 0.0]}, "other_reactions": [{"equation": "triazole → C₂H₃N₃*, with its ring open", "doubts": ["Some of these results are doubtful; see the notes after them."], "r²SCAN+rVV10": {"top_eV": -1.07}, "notes_on_the_results": {"doubts": ["Its reaction energy is that of a lower form of the product, to which no way was calculated."]}}, {"equation": "triazole → C₂H₂N₃* + H*, by N–H scission", "r²SCAN+rVV10": {"top_eV": -0.97}}]}, "SiOCH": {"cell": "1.45 nm², 109 atoms before the gas, 1×1 k-points and 540 eV", "whole_molecule": {"held_by": "1 hydrogen bond between its N and the face's H and 1 hydrogen bond between its H and the face's O", "shortest_distances_Å": {"its N to the face's H": 1.66, "its H to the face's O": 1.86}, "bader_charge_of_the_bound_molecule_e": 0.04, "binding_energy_eV": {"r²SCAN+rVV10": -0.99, "rev-vdW-DF2": -0.95, "optB88-vdW": -1.11, "HSE06-D3(BJ)": -1.04, "ωB97M-V": -0.99, "spread": "0.16 eV (16%)"}, "vibrations": "calculated", "desorption": {"log10_prefactor_per_second_at_250_C": 17.3, "log10_rate_constant_per_second": {"r²SCAN+rVV10": [6.6, 8.7, 10.0], "rev-vdW-DF2": [7.1, 9.0, 10.3], "optB88-vdW": [5.2, 7.5, 9.1], "HSE06-D3(BJ)": [6.0, 8.2, 9.6], "ωB97M-V": [6.7, 8.7, 10.1], "spread": [1.9, 1.5, 1.2]}}}, "fastest_reaction_by_r²SCAN+rVV10_at_250_C": {"equation": "OH* + triazole → C₂H₂N₃* + H₂O", "sort": "condensation of its N–H with the face's O–H group", "lengths_at_its_top_Å": {"N–H, parting": 1.89, "Si–O, parting": 2.54, "H–O, forming": 0.97, "Si–N, forming": 1.78}, "barrier_eV": {"r²SCAN+rVV10": 1.41, "rev-vdW-DF2": 1.45, "optB88-vdW": 1.49, "HSE06-D3(BJ)": 1.52, "ωB97M-V": 1.41, "spread": "0.11 eV (8%)"}, "top_eV": {"r²SCAN+rVV10": 0.42, "rev-vdW-DF2": 0.5, "optB88-vdW": 0.38, "HSE06-D3(BJ)": 0.48, "ωB97M-V": 0.42, "spread": "0.12 eV (29%)"}, "reaction_energy_with_the_by_product_in_the_gas_eV": {"r²SCAN+rVV10": 0.44, "rev-vdW-DF2": 0.41, "optB88-vdW": 0.35, "HSE06-D3(BJ)": 0.36, "ωB97M-V": 0.38, "spread": "0.09 eV (20%)"}, "desorption_barrier_of_the_by_product_eV": {"r²SCAN+rVV10": 0.21, "rev-vdW-DF2": 0.14, "optB88-vdW": 0.2, "HSE06-D3(BJ)": 0.15, "ωB97M-V": 0.18, "spread": "0.07 eV (33%)"}, "vibrations": "calculated", "log10_prefactor_per_second_at_250_C": 12.1}, "log10_rate_of_the_fastest_reaction_per_site_per_second": {"r²SCAN+rVV10": [-6.1, -4.9, -4.1], "rev-vdW-DF2": [-6.9, -5.6, -4.7], "optB88-vdW": [-5.9, -4.4, -3.7], "HSE06-D3(BJ)": [-6.8, -5.4, -4.5], "ωB97M-V": [-6.0, -4.9, -4.1], "spread": [1.0, 1.2, 1.0]}, "other_reactions": [{"equation": "triazole → C₂H₂N₃* + H*, by N–H scission, opening one of the face's Si–O bonds", "r²SCAN+rVV10": {"top_eV": 1.18}, "notes_on_the_results": {"doubts": ["At 250 °C its product mostly falls back."]}}]}}, "inhibitor_layers": {"Ru(0001)": {"form": "a layer of C₂H₃N₃ from triazole, held by N–Ru and C–Ru bonds (triazole → C₂H₃N₃*)", "molecules_in_the_cell": 6, "molecules_per_nm2": 3.8, "height_Å": 3.8, "bonds_to_the_face": {"N–Ru": {"for_each_molecule": 3.7, "mean_Å": 2.1}, "C–Ru": {"for_each_molecule": 0.2, "mean_Å": 2.34}}, "share_of_the_face_hidden_from_above": 0.89, "widest_opening_from_above_Å": 1.8, "widest_opening_with_one_missing_Å": 3.7, "energy_of_adding_the_first_eV": {"r²SCAN+rVV10": -3.58, "rev-vdW-DF2": -3.25, "optB88-vdW": -3.21, "spread": "0.37 eV (10%)"}}, "SiOCH": {"form": "a layer of C₂H₂N₃ from triazole, held by N–Si bonds, in place of some of the face's OH (triazole + OH* → C₂H₂N₃* + H₂O)", "doubts": ["Some of these results are doubtful; see the notes after them."], "molecules_in_the_cell": 1, "molecules_per_nm2": 0.7, "height_Å": 1.6, "bonds_to_the_face": {"N–Si": {"for_each_molecule": 1.0, "mean_Å": 1.75}}, "share_of_the_face_hidden_from_above": 0.14, "widest_opening_from_above_Å": 11.1, "face's_protons_left_in_the_cell": {"O–H": 1}, "energy_of_adding_the_first_eV": {"r²SCAN+rVV10": 0.35, "rev-vdW-DF2": 0.34, "optB88-vdW": 0.26, "HSE06-D3(BJ)": 0.29, "ωB97M-V": 0.29, "spread": "0.09 eV (26%)"}, "notes_on_the_results": {"doubts": ["By r²SCAN+rVV10 this form wouldn't be taken up in 100 s at 100 Pa and then stay for a second, between 100 and 300 °C, so the layer may not form.", "The layer that we call full hides 14% of the face, not counting the face's own groups, and has an opening 11.1 Å wide. Molecules in another form might fill that."]}}}, "precursor_on_a_full_layer": {"Ru(0001)": {"cell": "1.57 nm², with 148 atoms in the slab and its layer, 2×2 k-points and a cutoff of 510 eV", "not_searched": ["The clean face's reaction Ru(EtCp)₂ → Ru(EtCp)* + EtCp* wasn't searched here."], "whole_molecule": {"held_by": "no bond or hydrogen bond, going by distances", "shortest_distances_Å": {"its C to an inhibitor's H": 2.32}, "height_of_its_Ru_above_the_undisturbed_layer's_highest_heavy_atom_Å": 3.4, "bader_charge_of_the_bound_molecule_e": -0.01, "binding_energy_eV": {"r²SCAN+rVV10": -0.89, "rev-vdW-DF2": -0.71, "optB88-vdW": -0.96, "spread": "0.25 eV (28%)"}, "vibrations": "estimated", "desorption": {"log10_prefactor_per_second_at_250_C": 18.2, "log10_rate_constant_per_second": {"r²SCAN+rVV10": [9.0, 10.8, 12.0], "rev-vdW-DF2": [11.2, 12.5, "at once"], "optB88-vdW": [8.1, 10.1, 11.4], "spread": [3.1, 2.4, null]}}}, "fastest_reaction_by_r²SCAN+rVV10_at_250_C": {"equation": "Ru(EtCp)₂ → C₁₄H₁₇Ru* + H*, by C–H scission", "doubts": ["Some of these results are doubtful; see the notes after them."], "sort": "scission of one of its C–H bonds", "lengths_at_its_top_Å": {"C–H, parting": 1.59}, "barrier_eV": {"r²SCAN+rVV10": 1.05, "rev-vdW-DF2": 1.13, "optB88-vdW": 1.22, "spread": "0.17 eV (16%)"}, "top_eV": {"r²SCAN+rVV10": 0.16, "rev-vdW-DF2": 0.42, "optB88-vdW": 0.26, "spread": "0.26 eV (162%)"}, "reaction_energy_eV": {"r²SCAN+rVV10": -0.38, "rev-vdW-DF2": -0.05, "optB88-vdW": -0.13, "spread": "0.33 eV (87%)"}, "vibrations": "estimated", "log10_prefactor_per_second_at_250_C": 12.5, "notes_on_the_results": {"doubts": ["By r²SCAN+rVV10 at 250 °C its H could return within a second, so its rate holds only if that H is carried off.", "Its saddle wasn't followed down to the reactants and the products.", "The search moved inhibitors by up to 1.8 Å across the face, and the energies include that. No barrier to those moves was calculated, so the layer may block more than this shows."]}}, "log10_rate_of_the_fastest_reaction_per_site_per_second": {"r²SCAN+rVV10": [-2.4, -2.3, -2.2], "rev-vdW-DF2": [-5.5, -4.8, -4.3], "optB88-vdW": [-3.5, -3.2, -3.0], "spread": [3.1, 2.5, 2.1]}, "other_reactions": [{"equation": "[C₂H₂N₃]H* + Ru(EtCp)₂ → [C₂H₂N₃]Ru(EtCp)* + EtCpH, where the inhibitor's group is in square brackets", "r²SCAN+rVV10": {"top_eV": 1.88, "reaction_energy_with_the_by_product_in_the_gas_eV": 3.1}}]}, "SiOCH": "It wasn't calculated, since this layer isn't shown to stay at any of these temperatures, by any of the methods."}, "precursor_on_a_layer_with_one_molecule_missing": {"Ru(0001)": {"cell": "1.57 nm², with 140 atoms in the slab and its layer, 2×2 k-points and a cutoff of 510 eV", "not_searched": ["The clean face's reaction Ru(EtCp)₂ → Ru(EtCp)* + EtCp* wasn't searched here."], "whole_molecule": {"held_by": "no bond or hydrogen bond, going by distances", "shortest_distances_Å": {"its H to the face's Ru": 2.62}, "height_of_its_Ru_above_the_undisturbed_layer's_highest_heavy_atom_Å": 3.3, "bader_charge_of_the_bound_molecule_e": -0.03, "binding_energy_eV": {"r²SCAN+rVV10": -1.07, "rev-vdW-DF2": -0.88, "optB88-vdW": -1.21, "spread": "0.33 eV (31%)"}, "vibrations": "estimated", "desorption": {"log10_prefactor_per_second_at_250_C": 18.2, "log10_rate_constant_per_second": {"r²SCAN+rVV10": [6.8, 9.0, 10.5], "rev-vdW-DF2": [9.1, 10.8, 12.0], "optB88-vdW": [5.2, 7.7, 9.4], "spread": [3.9, 3.1, 2.6]}}}, "fastest_reaction_by_r²SCAN+rVV10_at_250_C": {"equation": "Ru(EtCp)₂ → C₁₄H₁₇Ru* + H*, by C–H scission", "doubts": ["Some of these results are doubtful; see the notes after them."], "sort": "scission of one of its C–H bonds", "lengths_at_its_top_Å": {"C–H, parting": 1.49}, "barrier_eV": {"r²SCAN+rVV10": 0.46, "rev-vdW-DF2": 0.65, "optB88-vdW": 0.91, "spread": "0.45 eV (98%)"}, "top_eV": {"r²SCAN+rVV10": -0.62, "rev-vdW-DF2": -0.23, "optB88-vdW": -0.3, "spread": "0.39 eV (63%)"}, "reaction_energy_eV": {"r²SCAN+rVV10": -1.42, "rev-vdW-DF2": -0.96, "optB88-vdW": -1.02, "spread": "0.46 eV (32%)"}, "vibrations": "estimated", "log10_prefactor_per_second_at_250_C": 13.0, "notes_on_the_results": {"doubts": ["By r²SCAN+rVV10 at 250 °C its H could return within a second, so its rate holds only if that H is carried off."]}}, "log10_rate_of_the_fastest_reaction_per_site_per_second": {"r²SCAN+rVV10": [4.2, 4.1, 4.0], "rev-vdW-DF2": [2.8, 2.0, 1.5], "optB88-vdW": [3.5, 2.6, 2.0], "spread": [1.4, 2.1, 2.5]}, "other_reactions": [{"equation": "[C₂H₂N₃]H* + Ru(EtCp)₂ → [C₂H₂N₃]Ru(EtCp)* + EtCpH, where the inhibitor's group is in square brackets", "doubts": ["Some of these results are doubtful; see the notes after them."], "r²SCAN+rVV10": {"top_eV": 1.46, "reaction_energy_with_the_by_product_in_the_gas_eV": 0.38}, "notes_on_the_results": {"doubts": ["Its saddle wasn't followed down to the reactants and the products."]}}]}, "SiOCH": "It wasn't calculated, since this layer isn't shown to stay at any of these temperatures, by any of the methods."}, "comparison": {"about": "These are calculated steps on ideal slabs, and no forecast of whether or where a film grows, even where the methods agree. A rule that we built on such steps called 22 of 50 published cases of selective deposition rightly (44%), where always saying “no selectivity” gets 25. What follows comes from the same states as the rates above. The precursor's uptake is how often an empty site gains it for at least a second. Where the bound molecule stays that long, every collision is assumed to count, less any that a calculated saddle before that state turns back. Otherwise it's the collisions times the chance of its likeliest reaction that leaves its central atom there. It has a range where a product can fall back or carry that atom off, or where the whole molecule, if it ignored its neighbours, would fill most sites but leaves within a second, as the further step that uses that state up takes a second or no time. Where r²SCAN+rVV10 has a by-product leave within that second, its calculated exit is the further step, and gives no range. By our own criterion the inhibitor stays where a lone molecule takes the layer's form within 100 s at 100 Pa, and then can't return to the gas within a second. A form that loses an H to a metal, or an acidic one to a bare metallic nitride's N or a metal's adsorbed O (whose hop to the metal is assumed), stays instead unless it's over 0.2 eV uphill in free energy, with that H adsorbed or gone as H₂ at 0.1 Pa, and always where we lack the H's energy. The layer is then taken to be complete, unless heat removes one of its molecules, or takes one over the top of a scission on a metal (other than a β hydrogen's), within a second, which may only thin it, and the precursor then has no rate. Nor has it where a form that wouldn't last crosses such a top, or loses one of two fragments other than H, sooner than it returns to the gas. Otherwise, where no form stays the surface is taken to be clean, though a few molecules may still break there, and where only another form does, whose layer wasn't calculated, the precursor has no rate. A layer is full by our own cut-off on what a further molecule gains, and a missing molecule's site is as it was before the inhibitor came. Further bonds, cross-links and reactions of a molecule's leftover ligands are left out, and only a few sorts of loss were searched. A form that has given off a by-product is assumed not to return, though on a hydroxylated oxide it might, by taking a neighbouring OH's proton.", "the_inhibitor's_fate": {"Ru(0001)": {"note": "These leave out its decomposition, which has no calculated rate.", "r²SCAN+rVV10": ["stays unless it decomposes", "stays unless it decomposes", "stays unless it decomposes"], "rev-vdW-DF2": ["stays unless it decomposes", "stays unless it decomposes", "stays unless it decomposes"], "optB88-vdW": ["stays unless it decomposes", "stays unless it decomposes", "stays unless it decomposes"]}, "SiOCH": {"r²SCAN+rVV10": ["reacts too slowly to stay", "reacts too slowly to stay", "reacts too slowly to stay"], "rev-vdW-DF2": ["reacts too slowly to stay", "reacts too slowly to stay", "reacts too slowly to stay"], "optB88-vdW": ["reacts too slowly to stay", "reacts too slowly to stay", "reacts too slowly to stay"], "HSE06-D3(BJ)": ["reacts too slowly to stay", "reacts too slowly to stay", "reacts too slowly to stay"], "ωB97M-V": ["reacts too slowly to stay", "reacts too slowly to stay", "reacts too slowly to stay"]}}, "log10_of_the_precursor's_uptake_on_Ru(0001)_over_that_on_SiOCH": {"without the inhibitor": {"r²SCAN+rVV10": ["18.8 to 22.8", 18.6, 15.6], "rev-vdW-DF2": ["19.1 to 22.0", 17.8, 15.0], "optB88-vdW": ["14.4 to 18.1", 14.7, 12.4], "spread": [4.7, 3.9, 3.2]}}, "at_250_C": {"the inhibitor": "By r²SCAN+rVV10, on Ru(0001) the inhibitor stays unless it decomposes, and on SiOCH it reacts too slowly to stay. On Ru(0001) one more molecule would still lower the free energy, by about 0.5 eV, so a real layer may be denser, and may block better. On Ru(0001) no rate is given for the layer's loss by heat or H₂. On SiOCH the inhibitor would react in about 10^4.9 s, so a longer dose or a slightly lower barrier would leave some of it. The film's own surface is like Ru(0001), so in this model further doses of the inhibitor would fare on the film as they do there.", "without the inhibitor": "By r²SCAN+rVV10, on Ru(0001) the precursor binds by 3.2 eV and stays, and is assumed to be taken up at every collision, which is an upper limit, as any barrier on its way in is left out. On Ru(0001) its bound state already has a bond far longer than in the gas, and so is partly reacted. On SiOCH the precursor is taken up by reacting (O–H* + Ru(EtCp)₂ → O–Ru(EtCp)* + EtCpH), at under 10^-10 s⁻¹. On SiOCH part of that reaction's way has no calculated top, so the rate may be too high. Its calculated uptake is at least tenfold faster on Ru(0001) by all 3 methods."}}, "run_times": {"about": "Measured hours of all the calculations that this pair draws on, most of which other records share. A card is a GPU.", "programs": ["dft", "dft", "PET-MAD-S 1.6.0", "simple-dftd3 1.7"], "r²SCAN+rVV10": {"core_hours": 1522.55, "card_hours": 0.3}, "rev-vdW-DF2": {"core_hours": 190.73}, "optB88-vdW": {"core_hours": 183.07}, "HSE06-D3(BJ)": {"core_hours": 0.28, "card_hours": 0.08}, "ωB97M-V": {"core_hours": 0.61, "card_hours": 0.18}, "searches, and other runs": {"core_hours": 420.01, "card_hours": 0.28}}}